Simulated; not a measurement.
{"material": "amorphous Ge₄₅Se₃₉Te₁₆", "nominal_atomic_percent": {"Ge": 45.0, "Se": 39.0, "Te": 16.0}, "how_its_cells_were_made": "A learned potential (a NEP) cooled 6 melts of about 100 atoms (starting temperature 1200 K) at 0.7 K/ps, under 0.3 GPa, and another, PET-MAD, annealed them. VASP, in r²SCAN+rVV10 without spin, then relaxed each glass's atoms and volume at 0 K. The melts were cooled under a load, which was chosen to bring six trial glasses near their measured densities. So fast a quench leaves more disorder than a real glass has, and the composition may really crystallise or unmix.", "cell": "Number 6 of 6. One cell's values scatter about the glass's.", "atoms_in_the_cell": {"Ge": 45, "Se": 39, "Te": 16}, "structure": {"method": "A learned potential's quench, last relaxed in r²SCAN+rVV10 by our DFT code.", "cubic_cell_side_angstrom": 14.223, "positions_angstrom": {"Ge": [[8.76, 11.37, 11.24], [1.3, 2.35, 12.79], [10.45, 8.06, 9.37], [1.86, 3.57, 8.17], [8.32, 11.28, 1.32], [4.46, 0.2, 11.2], [7.51, 9.94, 3.38], [6.16, 3.99, 1.35], [3.83, 10.76, 10.64], [7.43, 3.36, 4.85], [11.81, 4.88, 12.15], [5.7, 4.06, 6.77], [8.31, 6.82, 5.51], [12.95, 11.91, 0.63], [0.91, 4.71, 2.31], [3.73, 6.86, 1.2], [10.06, 4.75, 1.82], [10.01, 3.37, 4.47], [10.2, 11.38, 8.09], [0.55, 0.69, 1.91], [7.11, 2.18, 12.37], [0.58, 8.73, 2.2], [2.75, 5.47, 5.34], [1.51, 14.17, 8.48], [7.02, 14.22, 3.28], [9.88, 0.14, 5.63], [4.31, 10.11, 5.05], [12.1, 10.93, 11.34], [2.3, 8.08, 12.47], [13.03, 2.01, 10.61], [9.55, 4.72, 8.17], [8.77, 0.07, 0.12], [11.01, 8.17, 0.68], [1.45, 11.27, 11.11], [1.14, 10.29, 7.39], [13.74, 6.84, 5.47], [13.84, 6.62, 1.41], [7.48, 7.74, 1.04], [0.88, 11.76, 13.59], [3.71, 7.1, 8.78], [5.69, 3.34, 9.22], [2.55, 13.09, 4.72], [11.32, 1.36, 13.47], [0.25, 2.88, 0.83], [6.29, 13.27, 5.42]], "Se": [[13.03, 7.35, 13.55], [0.3, 12.02, 9.14], [10.89, 12.25, 5.97], [5.38, 0.96, 9.16], [4.18, 13.82, 6.32], [0.27, 4.55, 4.64], [6.48, 13.23, 1.21], [3.5, 3.13, 6.25], [12.57, 14.0, 1.74], [8.17, 0.13, 11.91], [11.05, 11.81, 13.47], [11.7, 9.51, 7.96], [5.18, 6.41, 6.85], [5.79, 6.23, 14.19], [7.37, 3.98, 10.83], [5.3, 12.28, 11.81], [13.46, 1.15, 8.52], [13.58, 0.61, 12.5], [1.71, 0.98, 3.94], [10.26, 9.14, 11.51], [2.13, 14.21, 10.97], [4.48, 8.7, 11.75], [7.49, 5.21, 3.14], [4.84, 1.77, 12.96], [0.68, 12.22, 5.83], [8.26, 2.7, 0.18], [12.14, 3.42, 0.43], [9.39, 0.22, 3.27], [6.76, 10.94, 5.56], [3.29, 4.73, 2.54], [11.76, 6.64, 2.69], [3.64, 11.64, 3.22], [11.28, 1.97, 6.03], [10.71, 12.68, 10.04], [0.0, 3.99, 11.3], [10.79, 2.59, 11.14], [7.21, 9.81, 13.94], [5.84, 2.04, 3.53], [10.44, 5.43, 5.88]], "Te": [[12.87, 10.36, 2.7], [7.77, 10.85, 8.79], [7.79, 0.45, 7.06], [1.68, 8.32, 4.51], [5.49, 8.26, 3.51], [2.3, 13.67, 0.41], [2.22, 5.73, 13.41], [1.18, 6.29, 7.69], [9.35, 6.25, 13.78], [3.86, 10.32, 8.0], [8.19, 7.18, 8.46], [0.59, 8.76, 10.7], [9.63, 8.79, 4.35], [2.34, 9.74, 0.43], [11.79, 5.85, 9.38], [3.58, 4.48, 10.12]]}}, "density": {"method": "The volume that VASP's r²SCAN+rVV10 gave after the learned potential's quench.", "known_error": "It was about 4% under the measured density in 32 chalcogenide glasses and films.", "g_per_cm3": 4.84}, "thermal_conductivity": {"method": "Calculated by the harmonic theory of Allen and Feldman, in r²SCAN+rVV10 without spin, by our plane-wave PAW DFT code. That relaxed the cell's atoms again at its volume, to 0.003 eV/Å, and found its force constants by perturbation theory, at 300 eV and Γ. They were interpolated to 4×4×4 wavevectors, with the long-ranged forces of the Born charges. A mode's diffusivity sums its couplings to the others by the heat flux, and we gave that sum's delta function a Gaussian's standard deviation of 0.38 meV, which is four spacings of the lower half of the modes. The modes have Bose–Einstein statistics, and the structure is frozen at every temperature. Anharmonicity, the long free paths of sound waves, any electrons' heat and a film's interfaces are left out.", "known_error": "It usually reads low, and it failed its check on changes. For about 35 chalcogenide glasses and films at room temperature, it gave a median of about 0.75 of the measured value, and 0.6 to 1.15 for eight in ten. Most bulk selenides read about 0.7, as did Ge₂Sb₂Te₅, the best-measured film, while one laboratory's films and two Te-rich glasses mostly read high. It followed the changes among bulk Ge–Ga–Se glasses, but among like tellurides it did worse than assuming none. Other temperatures are unchecked, and many such glasses soften or crystallise below 600 K.", "at_300_k_w_per_m_k": 0.166, "along_x_y_and_z_at_300_k_w_per_m_k": [0.142, 0.177, 0.18], "by_temperature_w_per_m_k": {"100 K": 0.15, "150 K": 0.159, "200 K": 0.163, "250 K": 0.165, "300 K": 0.166, "400 K": 0.167, "500 K": 0.168, "600 K": 0.168}}, "dielectric_response": {"method": "Perturbation theory in r²SCAN+rVV10 by our DFT code, on one shifted k-point, with the ions' part from the harmonic modes at Γ. One soft mode can dominate that part in a cell.", "known_error": "These weren't checked against measurements, and defect levels in a quenched cell's gap can inflate them. In 99 chalcogenide cells the electronic constant was a median 6% above that of a method in VASP, and the static one 9%. In this cell, the program warned that the k-points may be too few for this response.", "electronic_dielectric_constant": 11.6, "static_dielectric_constant": 23.9, "mean_born_charges_e": {"Ge": 2.15, "Se": -1.94, "Te": -1.32}}, "run_times": ["r²SCAN+rVV10 relaxation, perturbation theory with a field and Allen–Feldman sums in our DFT code (100 atoms): 1,123 s on 16 vCPUs (AMD EPYC)."]}